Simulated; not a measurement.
{"film": "amorphous Na₂Si₂O₅", "guest": "Au", "charge": "+1", "method": "Plane-wave PAW DFT in our DFT code, at Γ, in fixed periodic cells with one added atom of the guest. Many starts were proposed by a learned potential, and r²SCAN found every structure here, with a cutoff of 330 eV, coarse grids and a held total spin. Energies are single points at those structures, with a free spin and the program's search for lower electronic states, in r²SCAN, r²SCAN+rVV10 and PBEsol at 570 eV, and in HSE06 and DD-PBE0 at 510 eV. (The cutoffs are smooth, and the program's warnings quote their upper ends, 10% higher.) Another method may prefer another site, spin or path than r²SCAN's. DD-PBE0 is PBE0 with 1/ε∞ of exact exchange, here 0.44. A full shell with a wide gap was tested for a magnetic state only in r²SCAN. There is no spin–orbit coupling, and no thermal or zero-point term. A cell's highest filled and lowest empty Kohn–Sham levels are given where they lie at the guest, shifted for its images, which can put them outside the gap.", "cells": "The film is modelled by 6 periodic cells, with no surface, which were chosen from 8 for a low energy, a wide gap and few dangling bonds. First the learned potential PET-MAD-S 1.6 quenched them from the melt at a median rate of about 70 K/ps, with springs to keep hot anions from pairing. r²SCAN, in an earlier build of our DFT code, then aged each by keeping whichever of over 100 local disturbances lowered it, and r²SCAN+rVV10 relaxed it to zero stress. This record uses 2 of them.", "check_against_measurements": "This film and charge haven't been checked. In the method's main check, which it missed, singly charged ions' barriers in SiO₂ and As₂Se₃ were about a quarter too low. Six looser comparisons were from 56% too low to 31% too high, and four disputed or doubtful measurements were missed by factors of 2 to 9.", "known_errors": "Cells' barriers scatter by a median 21% of their mean. A missed chain leaves a barrier too high, and a missed site too low. Searched twice as hard from another seed, 11 barriers under 2.8 eV moved by a mean of 7% (37% at worst). Higher ones are usually too high: 11 moved by a mean of 12% (39% at worst), mostly downwards. The RPA, at r²SCAN's structures, differed from 113 full shells' barriers by a mean of 4%, and VASP's r²SCAN from 14 barriers by 1%. In cells four times as large, 9 barriers at charge +1 moved by a mean of 1.4%, and 3 other saddles weren't found again. Real films have rarer and deeper traps, and other defects, than a few small cells do.", "film_alone": {"atoms_in_a_cell": {"Na": 24, "O": 60, "Si": 24}, "density_g_per_cm3": 2.49, "r²SCAN_permittivity_at_Γ_as_a_median_of_three_cells": {"static": 5.92, "optical": 2.27}, "gap_at_Γ_eV": {"r²SCAN": 4.28, "r²SCAN+rVV10": 4.16, "PBEsol": 3.69, "HSE06": 5.36, "DD-PBE0": 8.0}}, "definitions": "A cell's barrier is the highest top on the lowest chain of hops found that takes the guest from its lowest site to a site at least 10 Å away, and counts from the lowest site. The search, in r²SCAN, pulled the guest from the low sites in many directions, ran elastic bands between some of them, converged the saddles that mattered, and relaxed to both sides of each. The other methods were run only at the first site and r²SCAN's one or two highest tops, so they can miss their own highest. It's that atom's own barrier, with no field and no other defect. The charge is the whole cell's, and the barrier has no correction for its images. The film's strain energy is that of its atoms as they stand, with the guest taken away, over the untouched film. Its lasting change compares the last site with the first, each emptied and relaxed. Two of the film's atoms count as bonded up to 0.33 Å over their covalent radii's sum, unless both are Si, Ge, B or P and they share two or more N, O or C neighbours. A bond is listed as broken or made only if their distance also changes by over 0.5 Å, and a metal's contacts with metals, Si or Ge aren't listed.", "this_charge's_mean_energy_over_the_stablest_at_mid-gap_eV": {"r²SCAN": 0.0, "HSE06": 0.0}, "mean_barrier_eV": {"r²SCAN": 2.07, "r²SCAN+rVV10": 2.06, "PBEsol": 1.98, "HSE06": 2.03, "DD-PBE0": 2.08}, "methods_spread_percent_of_r²SCAN's": 5, "methods_agree_on_the_cells'_order": true, "rates": {"about": "log₁₀ of the rate a second of such a move, from each method's mean barrier, with an assumed prefactor of 10¹³ a second, no field, and the film and the charge unchanged. An error of 0.2 eV is 1.5 powers of ten at 400 °C.", "100 °C": {"r²SCAN": -15.0, "r²SCAN+rVV10": -14.8, "PBEsol": -13.7, "HSE06": -14.4, "DD-PBE0": -15.1, "r²SCAN's_slowest_and_fastest_cells": [-17.3, -12.6]}, "400 °C": {"r²SCAN": -2.5, "r²SCAN+rVV10": -2.4, "PBEsol": -1.8, "HSE06": -2.2, "DD-PBE0": -2.6, "r²SCAN's_slowest_and_fastest_cells": [-3.8, -1.2]}}, "by_cell": {"cell 1": {"search": "6 paths that a learned potential proposed, 175 pulls (3 of them drawing together atoms of the film that had lost a bond) and 6 bands met 154 sites and 34 converged saddles, in 7,540 force calls, of which the last 3,713 gained little or nothing.", "barrier_eV": {"r²SCAN": 1.9, "r²SCAN+rVV10": 1.91, "PBEsol": 1.89, "HSE06": 1.77, "DD-PBE0": 1.76}, "r²SCAN": {"lowest_site": {"film's_bonds_changed": {"broken": {"Na–O": 4, "Si–O": 1}, "made": {"Na–O": 3, "Si–O": 1}}, "neighbours_Å": "O 2.00, O 2.02, Na 2.87, Na 3.02", "guest's_Bader_charge_e": 0.36, "cell's_moment_μB": 0, "film's_strain_energy_eV": 1.29, "atoms_within_3.6_Å_of_the_guest_xyz": "O -1.51 0.69 -1.12; O 1.51 -0.69 1.14; Na -1.42 -1.09 2.24; Na 2.56 1.35 0.69; Si -1.73 -0.24 -2.45; Na -0.54 -2.73 -1.17; Si 1.58 -2.28 1.28; O -0.19 -0.14 -3.18; O 1.79 2.30 -1.49; O -2.27 -2.47 0.67; Na -2.83 1.96 0.20; O 1.61 -3.08 -0.15; O 0.28 -2.77 2.11; O 1.59 -1.96 -2.44"}, "highest_top": {"distance_from_the_lowest_site_Å": 1.5, "film's_bonds_changed_since_then": {"broken": {"Na–O": 3, "Si–O": 1}, "made": {"Na–O": 5, "Si–O": 1}}, "neighbours_Å": "O 2.21, O 2.22, Na 2.77, Na 2.98, Na 3.10, Na 3.34", "guest's_Bader_charge_e": 0.45, "cell's_moment_μB": 0, "highest_filled_level": {"over_the_film's_valence_edge_eV": -0.24, "share_on_the_guest": 0.58}, "lowest_empty_level": {"over_the_film's_valence_edge_eV": 2.06, "share_on_the_guest": 0.49}, "film's_strain_energy_eV": 0.91, "atoms_within_3.6_Å_of_the_guest_xyz": "O -1.61 -0.41 1.46; O -1.07 0.56 -1.87; Na -2.45 1.29 -0.09; O 1.03 2.63 -0.59; Na 0.37 -2.08 2.11; O 2.24 -1.91 0.73; Na 0.62 -2.72 -1.36; Si -1.68 -0.74 -2.59; O -1.46 -2.19 -2.03; Na 3.32 0.00 0.37; Na -2.59 -2.31 0.29; Si -1.70 -0.23 3.06; Na 0.84 1.04 -3.25; O 2.84 1.15 -1.72; O -0.63 -3.42 0.50; O 1.04 -1.19 -3.18"}, "hops": [{"top_eV": 1.9, "neighbours_at_the_top_Å": "O 2.21, O 2.22, Na 2.77, Na 2.98, Na 3.10, Na 3.34", "next_site_eV": 0.44, "neighbours_there_Å": "O 1.98, O 2.00, Na 3.30", "guest_moves_Å": 2.7, "film's_largest_move_Å": 3.3, "lesser_sites_passed": 2}, {"top_eV": 1.81, "neighbours_at_the_top_Å": "O 2.12, O 2.16, Na 2.70, Na 3.16", "next_site_eV": 0.45, "neighbours_there_Å": "O 2.02, O 2.03, Na 2.85, Na 3.56", "guest_moves_Å": 3.6, "film's_largest_move_Å": 3.5, "lesser_sites_passed": 5}, {"top_eV": 1.66, "neighbours_at_the_top_Å": "O 2.16, O 2.38, O 2.45, Na 2.88, Na 3.03", "next_site_eV": 0.56, "neighbours_there_Å": "O 2.00, O 2.04, Na 2.86", "guest_moves_Å": 2.2, "film's_largest_move_Å": 2.0}, {"top_eV": 1.66, "neighbours_at_the_top_Å": "O 2.05, Na 3.06, Na 3.08", "next_site_eV": 0.59, "neighbours_there_Å": "O 2.01, O 2.02, Na 2.64, Na 3.27", "guest_moves_Å": 2.3, "film's_largest_move_Å": 3.8, "lesser_sites_passed": 4}, {"top_eV": 1.27, "neighbours_at_the_top_Å": "O 2.04, O 2.27, O 2.33, Na 2.69, Na 2.83", "next_site_eV": 0.52, "neighbours_there_Å": "O 1.97, O 2.00, Na 2.76", "guest_moves_Å": 1.3, "film's_largest_move_Å": 1.8}, {"top_eV": 1.89, "neighbours_at_the_top_Å": "O 2.06, O 2.31, O 2.37, Na 2.83, Na 2.98", "next_site_eV": 1.24, "neighbours_there_Å": "O 1.99, O 2.02, Na 2.72, Na 2.86, Na 3.48", "guest_moves_Å": 2.1, "film's_largest_move_Å": 1.5}], "film's_bonds_changed_at_the_end": {"broken": {"Na–O": 13, "Si–O": 1}, "made": {"Na–O": 13, "Si–O": 1}}, "lasting_change_in_the_film_eV": 0.08}}, "cell 2": {"search": "226 pulls and 5 bands met 143 sites and 24 converged saddles, in 8,999 force calls, of which the last 3,845 gained little or nothing.", "barrier_eV": {"r²SCAN": 2.24, "r²SCAN+rVV10": 2.21, "PBEsol": 2.06, "HSE06": 2.29, "DD-PBE0": 2.39}, "r²SCAN": {"lowest_site": {"film's_bonds_changed": {"broken": {"Na–O": 2}}, "neighbours_Å": "O 2.00, O 2.02, Na 2.79", "guest's_Bader_charge_e": 0.36, "cell's_moment_μB": 0, "film's_strain_energy_eV": 1.22, "atoms_within_3.6_Å_of_the_guest_xyz": "O 0.12 -0.36 1.96; O 0.01 0.44 -1.98; Na 0.97 2.28 1.29; Na 0.63 -1.80 -2.09; Si -0.78 1.82 -2.26; Si -1.04 -1.32 2.59; O -0.44 2.89 -1.05; O -1.86 -2.08 1.39"}, "highest_top": {"distance_from_the_lowest_site_Å": 9.8, "film's_bonds_changed_since_then": {"broken": {"Na–O": 10}, "made": {"Na–O": 10}}, "neighbours_Å": "O 2.06, O 2.27, O 2.35, Na 2.75", "guest's_Bader_charge_e": 0.41, "cell's_moment_μB": 0, "highest_filled_level": {"over_the_film's_valence_edge_eV": 0.4, "share_on_the_guest": 0.57}, "film's_strain_energy_eV": 2.85, "atoms_within_3.6_Å_of_the_guest_xyz": "O -1.13 0.69 -1.58; O -0.16 0.54 2.20; O 1.91 -1.23 0.60; Na 2.57 0.47 -0.84; O 1.70 2.40 -0.38; Na 0.46 -3.03 0.69; Na -2.61 -1.05 -1.44; Na -2.39 2.17 -0.38; Na 1.81 1.97 1.96; Si -0.69 1.49 -2.89; Si -1.54 0.91 2.84; Si 2.33 -1.31 2.15; O -1.13 -3.04 -1.22"}, "hops": [{"top_eV": 1.45, "neighbours_at_the_top_Å": "O 2.07, O 2.53, O 2.61, Na 3.01", "next_site_eV": 0.54, "neighbours_there_Å": "O 2.02, O 2.06, Na 3.01, Na 3.13", "guest_moves_Å": 2.6, "film's_largest_move_Å": 2.2, "lesser_sites_passed": 1}, {"top_eV": 2.07, "neighbours_at_the_top_Å": "O 2.04, O 2.43, O 2.59, Na 2.81", "next_site_eV": 1.5, "neighbours_there_Å": "O 2.00, O 2.09, Na 2.97", "guest_moves_Å": 2.7, "film's_largest_move_Å": 2.2, "lesser_sites_passed": 2}, {"top_eV": 2.13, "neighbours_at_the_top_Å": "O 2.05, O 2.43, O 2.61, Na 2.77", "next_site_eV": 1.01, "neighbours_there_Å": "O 2.02, O 2.04, Na 2.90, Na 3.49", "guest_moves_Å": 2.9, "film's_largest_move_Å": 3.0, "lesser_sites_passed": 4}, {"top_eV": 2.14, "neighbours_at_the_top_Å": "O 2.14, O 2.40, O 2.42, Na 2.69", "next_site_eV": 0.82, "neighbours_there_Å": "O 2.00, O 2.01, Na 2.83", "guest_moves_Å": 2.3, "film's_largest_move_Å": 2.3}, {"top_eV": 2.04, "neighbours_at_the_top_Å": "O 2.04, O 2.17, O 2.37, Na 2.91, Na 2.91, Na 3.17", "next_site_eV": 1.46, "neighbours_there_Å": "O 1.99, O 1.99, Na 3.11, Na 3.21, Na 3.48", "guest_moves_Å": 1.7, "film's_largest_move_Å": 1.7}, {"top_eV": 2.24, "neighbours_at_the_top_Å": "O 2.06, O 2.27, O 2.35, Na 2.75", "next_site_eV": 1.61, "neighbours_there_Å": "O 2.02, O 2.02, Na 2.63", "guest_moves_Å": 1.5, "film's_largest_move_Å": 2.8}], "film's_bonds_changed_at_the_end": {"broken": {"Na–O": 8}, "made": {"Na–O": 8}}, "lasting_change_in_the_film_eV": 0.61}}}, "doubts": ["Some of these results are doubtful; see the notes after them."], "notes_on_the_results": {"doubts": ["In cell 2 the guest leaves the film damaged, so a lower way probably exists, which may be a collective one."]}, "run_times": ["further relaxations at one charge, in r²SCAN at the searches' cutoff, in our DFT code, 2 runs (109 atoms): 69 to 81 s each on one H100.", "a stretch of the search for hops, in r²SCAN at the searches' cutoff, in our DFT code, 3 runs (109 atoms): 354 to 887 s each on one H100.", "searches for saddles and their ends with a learned potential, and not DFT, 2 runs (109 atoms): 322 to 543 s each on one shared H100.", "saddles from proposed paths, in r²SCAN at the searches' cutoff, in our DFT code (109 atoms): 107 s on one H100.", "single points in r²SCAN, with the search for lower states, in our DFT code, 8 runs (108 to 109 atoms): 120 to 526 s each on 8 vCPUs (AMD EPYC 9755).", "single points in r²SCAN, then r²SCAN+rVV10, then PBEsol, with the search for lower states, in our DFT code, 6 runs (109 atoms): 96 to 285 s each on 8 vCPUs (AMD EPYC 9755).", "single points in HSE06, then DD-PBE0, with the search for lower states, in our DFT code, 6 runs (109 atoms): 16 to 23 s each on one H100.", "relaxations of the film with the guest taken out, in r²SCAN at the searches' cutoff, in our DFT code, 2 runs (108 atoms): 183 to 575 s each on 4 vCPUs (AMD EPYC 9755)."]}